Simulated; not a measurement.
{"formula": "ZnGa3ON3", "space_group": "P1", "property": "point defect", "of": {"defect": "N vacancy", "site": ["N", "1a", 0.1498, 0.326, 0.4403]}, "method": {"name": "DD-RSH-CAM supercell at one k-point, with the atoms held where r²SCAN left them after a search in PBEsol, and corrected for its size", "program": "VASP 6.6.1, with our DFT code for the band gap and the permittivities, and pydefect 0.10.1 for the correction", "known_error": "Seven anion vacancies' levels were 0.2 eV from measured ones on average."}, "notes": ["The remaining notes are on the crystal's structure and ground state.", "The gap of an oxide of Zn, Cd, In or tetravalent Sn in r²SCAN is often half the real one."], "caution": "Some of these results are doubtful; see the notes after them.", "values": {"host_band_gap_eV": 3.21, "stable_charges": [3, 1, 0], "further_charges_may_be_stable": true, "transition_levels": [{"charges": "+3/+1", "above_valence_band_eV": 0.88, "below_conduction_band_eV": 2.33}, {"charges": "+1/0", "above_valence_band_eV": 3.18, "below_conduction_band_eV": 0.03, "kind": "shallow donor"}]}, "structure": {"cell": {"a": 6.395, "b": 6.395, "c": 10.393, "alpha": 90.03, "beta": 90.05, "gamma": 119.99}, "sites": [["Zn", "1a", 0, 0, 0], ["Zn", "1a", 0.1609, 0.8238, 0.2469], ["Zn", "1a", 0.4902, 0.496, 0.4992], ["Zn", "1a", 0.6615, 0.8387, 0.7503], ["Ga", "1a", 0.1494, 0.3239, 0.7559], ["Ga", "1a", 0.1569, 0.3376, 0.2557], ["Ga", "1a", 0.1579, 0.8303, 0.7543], ["Ga", "1a", 0.4832, 0.9973, 0.0055], ["Ga", "1a", 0.4829, 0.487, 0.0044], ["Ga", "1a", 0.5011, 0.0031, 0.5057], ["Ga", "1a", 0.6481, 0.828, 0.2561], ["Ga", "1a", 0.6577, 0.3231, 0.7541], ["Ga", "1a", 0.6584, 0.3285, 0.2543], ["Ga", "1a", 0.983, 0.4841, 0.5039], ["Ga", "1a", 0.985, 0.0023, 0.5061], ["Ga", "1a", 0.9913, 0.4963, 0.0042], ["O", "1a", 0.1554, 0.8286, 0.4501], ["O", "1a", 0.4846, 0.4846, 0.7016], ["O", "1a", 0.6442, 0.8216, 0.9498], ["O", "1a", 0.9831, 1.0011, 0.1995], ["N", "1a", 0.1498, 0.326, 0.4403], ["N", "1a", 0.1599, 0.338, 0.9402], ["N", "1a", 0.16, 0.8228, 0.9407], ["N", "1a", 0.4841, 0.9993, 0.69], ["N", "1a", 0.4898, 0.4957, 0.1915], ["N", "1a", 0.4992, 0.0016, 0.1899], ["N", "1a", 0.6564, 0.3294, 0.9406], ["N", "1a", 0.6594, 0.3262, 0.4404], ["N", "1a", 0.6602, 0.8367, 0.441], ["N", "1a", 0.9837, 0.4865, 0.19], ["N", "1a", 0.9896, 0.4962, 0.6905], ["N", "1a", 0.9998, 0.9996, 0.6908]], "relaxed_in": "r²SCAN", "starting_structure": "a calculated one from the Open Quantum Materials Database"}, "ground_state": {"method": "r²SCAN", "program": "our DFT code", "energy_above_hull_meV_per_atom": 32, "magnetic_order": "none"}, "notes_on_the_results": {"notes": ["Charges from +3 to −1 were calculated, in a supercell of 96 atoms whose images lie 11.1 Å apart. There, at one mean-value k-point, away from Γ, VASP relaxed 15 defect structures with PBEsol, and then, with r²SCAN, the best at each charge that the defect held. A relaxation stops, often at its first step in the second functional, once it is predicted to gain under 4 meV more in the first or 8 meV in the second, and that gain is counted. One that runs out of steps may have up to 50 meV left. The size correction (after Kumagai and Oba) uses a static permittivity of 9.6 to 10.9 by axis. Of three sites it is on the one that is lowest at a charge of +3, by 0.13 and 0.81 eV in PBEsol. Its other charges were started only there, and on another site its levels may differ. Of the twelve sites that N has, only three were calculated.", "VASP then ran DD-RSH-CAM on five of the defect's structures and on the perfect cell, with the atoms held. Those are the states that were stable in r²SCAN or might become so, and the hybrid hasn't tested any other charge. The valence-band top is the perfect cell's highest level, moved by r²SCAN's step from its k-point to the true top, and the gap of 3.2 eV is DD-RSH-CAM's by our DFT code. DD-RSH-CAM's share of exact exchange falls from 100% at short range to 19% at long range, which is the inverse of the crystal's electronic permittivity, and is half way between at 0.3 Å.", "As the Fermi level rises through the gap, the defect's charge goes from +3 to +1, then 0. (+3/+1) lies 0.88 eV above the valence-band top and 2.33 eV below the conduction-band bottom. It takes more than one electron at once (negative U), and there the charge +2 lies 0.11 eV higher. (+1/0) is shallow: no deeper state of its electron was found, and a hydrogen-like model with a calculated band mass of 0.19 free-electron masses binds it by roughly 0.026 eV. No negative state was found to be stable in the gap (though the crossing (+1/−1) lies only 0.22 eV inside the conduction band).", "Counting from the valence-band top, the study from r²SCAN's energies, in HSE06's gap of 2.6 eV, has (+3/+1) at 0.34 eV; (+1/0) at 2.55 eV. That puts (+3/+1) 2.27 eV and (+1/0) 0.06 eV below HSE06's conduction-band bottom.", "At a charge of +3, its 3 nearest Ga (at first 1.92 Å away) move about 0.5 Å outwards, and its nearest Zn (at first 1.98 Å away) moves about 0.35 Å outwards. At a charge of +1, its 3 nearest Ga (at first 1.92 Å away) move by under 0.05 Å on average, and its nearest Zn (at first 1.98 Å away) moves about 0.1 Å inwards.", "No search was made for a distortion that traps its electron on the host's atoms, and one so light is taken to stay free.", "The study in r²SCAN has these doubts, which the hybrid hasn't tested. With the Fermi level at the valence-band top, O on N's site and a distant vacancy of O together cost 1.5 eV less, so there this vacancy may turn into such a pair.", "A shallow level's depth isn't the hybrid's own, since the model takes its mass and permittivity from the study in r²SCAN. In our tests on nine oxides of Zn, Cd or main-group metals, DD-RSH-CAM's gap was always wider than the measured one, by 0.7 eV on average. So this gap may be too wide, and levels may lie nearer one edge or both than is given."]}, "run_times": {"this_property": ["Our DFT code, r²SCAN DFPT permittivity and Born charges with their ground state (32 atoms, 60 k-points, 120-point k-mesh for the density and further k-points of its own for the field's response): 13 min on 16 vCPUs (Intel Xeon).", "Our DFT code, RPA@r²SCAN dielectric matrix at one q-point with its ground state (32 atoms, 4 k-points, 1,536 empty bands, 150 eV screening cutoff): 2.6 min on 16 vCPUs (AMD EPYC).", "Our DFT code, DD-RSH-CAM single point (32 atoms, 32 k-points): 7.5 min on 16 vCPUs (AMD EPYC).", "Our DFT code, r²SCAN single point (32 atoms, 32 k-points): 27 s on 4 vCPUs (Intel Xeon 6975P-C).", "Our DFT code, HSE06 single point (32 atoms, 32 k-points): 8.1 min on 16 vCPUs (AMD EPYC).", "Our DFT code, r²SCAN single point with band energies (32 atoms, 60 k-points, bands at 4 k-points): 56 s on 16 vCPUs (Intel Xeon).", "Our DFT code, r²SCAN DFPT Γ-point phonons, permittivity and Born charges with their ground state (32 atoms, 60 k-points, 120-point k-mesh for the density and further k-points of its own for the field's response): 13 min on 16 vCPUs (AMD EPYC).", "pydefect, finite-size charge corrections, 20 runs: 2 to 3 s each on 4 vCPUs (AMD EPYC), summing to 46 s.", "Its runs, timed or not, include those on the perfect crystal, and the semilocal search for the defect's structures."]}}